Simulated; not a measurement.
{"formula": "Ti4NbIr", "space_group": "C2/m", "property": "a calculation that gave no result", "of": {"calculation": "magnetocrystalline anisotropy", "settings": {"functional": "r2SCAN", "self-consistent": false}}, "method": {"name": "magnetocrystalline anisotropy, for the crystal as relaxed in r²SCAN", "program": "dft"}, "caution": "The crystal's structure or ground state is in some doubt; see the notes after the results.", "structure": {"cell": {"a": 9.652, "b": 4.418, "c": 5.653, "beta": 125.71}, "sites": [["Ti", "4i", 0.3221, 0, 0.6743], ["Ti", "4i", 0.3404, 0, 0.187], ["Nb", "2a", 0, 0, 0], ["Ir", "2c", 0, 0, 0.5]], "relaxed_in": "r²SCAN", "starting_structure": "a calculated one from the Alexandria database"}, "ground_state": {"method": "r²SCAN", "program": "dft", "energy_above_hull_meV_per_atom": 22, "magnetic_order": "antiferromagnetic"}, "notes_on_the_results": {"notes": ["The anisotropy is not settled, since the spins' response to spin–orbit coupling could not be solved.", "The remaining notes are on the crystal's structure and ground state.", "Only some starts reach its moments, and DFT often gives such a metal moments that the real one lacks, so this one's may not be real."]}, "run_times": {"this_calculation": ["r²SCAN single point with force-theorem magnetic anisotropy, stopped by an error (12 atoms, 252 k-points, spin-polarised): 86 s on 16 vCPUs (AMD EPYC)."]}}